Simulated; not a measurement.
{"series": "The ions of HfH2X, in the gas", "what_changes": "the ligand X", "about": "These values are gathered from the members' own records, and the series may have further members that aren't given here. A pair of members is compared in the methods that have both. The methods disagree on it if two put it in opposite orders, each by more than any stated margin, and it's otherwise too close to tell if one is within that margin. Signs are counted likewise. A percentage is null where the mean size is within the margin. Agreement between methods doesn't show that they're right.", "quantities": [{"quantity": "the vertical ionisation energy, in eV", "methods_and_checks": ["Single points in PySCF, in a triple-zeta basis with diffuse functions (quadruple zeta for CCSD(T)), on ωB97X-D3(BJ) structures, with a shared spin–orbit shift and, unless the value is vertical, zero-point energy. A member may never have been made. The check that follows covers only the members that are marked as within it. On 24 measured vertical ionisation energies of transition metals' compounds (d⁰ and d¹⁰ halides and oxides, metallocenes and two carbonyls), ωB97M-V is off by a mean of 0.22 eV (2.3%), which passes the limit of 5% that was set beforehand, as do its trends."], "members": [{"member": "HfCpH2 (X = Cp)", "ωB97M-V": 6.61, "PBE0-D3(BJ)": 6.67, "r²SCAN-D4": 6.8, "B2GP-PLYP-D3(BJ)": 6.61, "CCSD(T)": 6.64}, {"member": "HfH3 (X = H)", "ωB97M-V": 7.7, "PBE0-D3(BJ)": 7.78, "r²SCAN-D4": 7.91, "B2GP-PLYP-D3(BJ)": 7.74, "CCSD(T)": 7.69}, {"member": "HfH2F (X = F)", "note": "HfH2F keeps 1 imaginary mode, of up to 115i cm⁻¹, which pushing the atoms that way didn't remove.", "ωB97M-V": 7.94, "PBE0-D3(BJ)": 8.04, "r²SCAN-D4": 8.15, "B2GP-PLYP-D3(BJ)": 7.97, "CCSD(T)": 7.92}, {"member": "HfH2Cl (X = Cl)", "ωB97M-V": 7.89, "PBE0-D3(BJ)": 7.95, "r²SCAN-D4": 8.06, "B2GP-PLYP-D3(BJ)": 7.91, "CCSD(T)": 7.87}], "agreement": {"margin": 0.05, "all methods": {"on_each_member's_sign": {"agree": 4, "disagree": 0}, "on_each_pair's_order": {"agree": 5, "disagree": 0, "too_close_to_tell": 1}}, "PBE0-D3(BJ) against ωB97M-V": {"on_each_member's_sign": {"agree": 4, "disagree": 0}, "on_each_pair's_order": {"agree": 5, "disagree": 0, "too_close_to_tell": 1}, "mean_difference": 0.075, "mean_absolute_difference_as_percent_of_the_mean_size": 1.0, "mean_absolute_difference_in_changes_between_members_as_percent_of_their_mean_size": 3.3}, "r²SCAN-D4 against ωB97M-V": {"on_each_member's_sign": {"agree": 4, "disagree": 0}, "on_each_pair's_order": {"agree": 5, "disagree": 0, "too_close_to_tell": 1}, "mean_difference": 0.195, "mean_absolute_difference_as_percent_of_the_mean_size": 2.6, "mean_absolute_difference_in_changes_between_members_as_percent_of_their_mean_size": 3.3}, "B2GP-PLYP-D3(BJ) against ωB97M-V": {"on_each_member's_sign": {"agree": 4, "disagree": 0}, "on_each_pair's_order": {"agree": 5, "disagree": 0, "too_close_to_tell": 1}, "mean_difference": 0.0225, "mean_absolute_difference_as_percent_of_the_mean_size": 0.3, "mean_absolute_difference_in_changes_between_members_as_percent_of_their_mean_size": 3.1}, "CCSD(T) against ωB97M-V": {"on_each_member's_sign": {"agree": 4, "disagree": 0}, "on_each_pair's_order": {"agree": 5, "disagree": 0, "too_close_to_tell": 1}, "mean_difference": -0.005, "mean_absolute_difference_as_percent_of_the_mean_size": 0.3, "mean_absolute_difference_in_changes_between_members_as_percent_of_their_mean_size": 3.8}}}, {"quantity": "the adiabatic ionisation energy, in eV", "methods_and_checks": ["Single points in PySCF, in a triple-zeta basis with diffuse functions (quadruple zeta for CCSD(T)), on ωB97X-D3(BJ) structures, with a shared spin–orbit shift and, unless the value is vertical, zero-point energy. A member may never have been made. Each ion has the lowest form that any start reached. Other isomers weren't searched for, and may lie lower. The check that follows covers only the members that are marked as within it. On 23 measured adiabatic ionisation energies of transition metals' compounds (small oxides, carbonyls, Cp compounds and three monofluorides), ωB97M-V is off by a mean of 0.22 eV (2.9%), which passes the limit of 5% that was set beforehand, as do its trends."], "members": [{"member": "HfCpH2 (X = Cp)", "ωB97M-V": 6.32, "PBE0-D3(BJ)": 6.3, "r²SCAN-D4": 6.4, "B2GP-PLYP-D3(BJ)": 6.32, "CCSD(T)": 6.37}, {"member": "HfH3 (X = H)", "ωB97M-V": 7.31, "PBE0-D3(BJ)": 7.35, "r²SCAN-D4": 7.45, "B2GP-PLYP-D3(BJ)": 7.31, "CCSD(T)": 7.31}, {"member": "HfH2F (X = F)", "note": "HfH2F keeps 1 imaginary mode, of up to 115i cm⁻¹, which pushing the atoms that way didn't remove.", "ωB97M-V": 7.43, "PBE0-D3(BJ)": 7.46, "r²SCAN-D4": 7.51, "B2GP-PLYP-D3(BJ)": 7.44, "CCSD(T)": 7.44}, {"member": "HfH2Cl (X = Cl)", "ωB97M-V": 7.4, "PBE0-D3(BJ)": 7.4, "r²SCAN-D4": 7.46, "B2GP-PLYP-D3(BJ)": 7.4, "CCSD(T)": 7.41}], "agreement": {"margin": 0.05, "all methods": {"on_each_member's_sign": {"agree": 4, "disagree": 0}, "on_each_pair's_order": {"agree": 4, "disagree": 0, "too_close_to_tell": 2}}, "PBE0-D3(BJ) against ωB97M-V": {"on_each_member's_sign": {"agree": 4, "disagree": 0}, "on_each_pair's_order": {"agree": 4, "disagree": 0, "too_close_to_tell": 2}, "mean_difference": 0.0125, "mean_absolute_difference_as_percent_of_the_mean_size": 0.3, "mean_absolute_difference_in_changes_between_members_as_percent_of_their_mean_size": 6.1}, "r²SCAN-D4 against ωB97M-V": {"on_each_member's_sign": {"agree": 4, "disagree": 0}, "on_each_pair's_order": {"agree": 4, "disagree": 0, "too_close_to_tell": 2}, "mean_difference": 0.09, "mean_absolute_difference_as_percent_of_the_mean_size": 1.3, "mean_absolute_difference_in_changes_between_members_as_percent_of_their_mean_size": 7.0}, "B2GP-PLYP-D3(BJ) against ωB97M-V": {"on_each_member's_sign": {"agree": 4, "disagree": 0}, "on_each_pair's_order": {"agree": 5, "disagree": 0, "too_close_to_tell": 1}, "mean_difference": 0.0025, "mean_absolute_difference_as_percent_of_the_mean_size": 0.0, "mean_absolute_difference_in_changes_between_members_as_percent_of_their_mean_size": 0.9}, "CCSD(T) against ωB97M-V": {"on_each_member's_sign": {"agree": 4, "disagree": 0}, "on_each_pair's_order": {"agree": 5, "disagree": 0, "too_close_to_tell": 1}, "mean_difference": 0.0175, "mean_absolute_difference_as_percent_of_the_mean_size": 0.2, "mean_absolute_difference_in_changes_between_members_as_percent_of_their_mean_size": 4.4}}}, {"quantity": "the adiabatic electron affinity, in eV", "methods_and_checks": ["Single points in PySCF, in a triple-zeta basis with diffuse functions (quadruple zeta for CCSD(T)), on ωB97X-D3(BJ) structures, with a shared spin–orbit shift and, unless the value is vertical, zero-point energy. A member may never have been made. Each ion has the lowest form that any start reached. Other isomers weren't searched for, and may lie lower. The check that follows covers only the members that are marked as within it. On 36 measured adiabatic electron affinities of transition metals' compounds (mostly oxides and carbonyls, with only two halides), ωB97M-V is off by a mean of 0.20 eV (9.8%), which passes the limit of 12% that was set beforehand, as do its trends."], "members": [{"member": "HfCpH2 (X = Cp)", "note": "The methods disagree on the spin of HfCpH2⁻: the triplet is lower in PBE0-D3(BJ) and r²SCAN-D4, by up to 0.13 eV. The relaxed HfCpH2⁻ is taken as the singlet in every method.", "ωB97M-V": 0.37, "PBE0-D3(BJ)": 0.38, "r²SCAN-D4": 0.39, "B2GP-PLYP-D3(BJ)": 0.43, "CCSD(T)": 0.52}, {"member": "HfH3 (X = H)", "note": "It's within the check. The triplet of HfH3⁻ lies too close to its singlet to be sure of its spin. In the reference determinant of CCSD(T), HfH3⁻ is a mixture of spins (⟨S²⟩ is 0.38, against 0.00 for a pure singlet), which makes CCSD(T) less sure.", "ωB97M-V": 0.44, "PBE0-D3(BJ)": 0.51, "r²SCAN-D4": 0.61, "B2GP-PLYP-D3(BJ)": 0.49, "CCSD(T)": 0.63}, {"member": "HfH2F (X = F)", "note": "HfH2F keeps 1 imaginary mode, of up to 115i cm⁻¹, which pushing the atoms that way didn't remove. In the reference determinant of CCSD(T), HfH2F⁻ is a mixture of spins (⟨S²⟩ is 0.33, against 0.00 for a pure singlet), which makes CCSD(T) less sure.", "ωB97M-V": 0.62, "PBE0-D3(BJ)": 0.56, "r²SCAN-D4": 0.61, "B2GP-PLYP-D3(BJ)": 0.62, "CCSD(T)": 0.75}, {"member": "HfH2Cl (X = Cl)", "note": "In ωB97M-V, HfH2Cl⁻ is a mixture of spins (⟨S²⟩ is 0.19, against 0.00 for a pure singlet), and no energy is corrected for that.", "ωB97M-V": 0.78, "PBE0-D3(BJ)": 0.75, "r²SCAN-D4": 0.79, "B2GP-PLYP-D3(BJ)": 0.7, "CCSD(T)": 0.89}], "agreement": {"margin": 0.05, "all methods": {"on_each_member's_sign": {"agree": 4, "disagree": 0}, "on_each_pair's_order": {"agree": 5, "disagree": 0, "too_close_to_tell": 1}}, "PBE0-D3(BJ) against ωB97M-V": {"on_each_member's_sign": {"agree": 4, "disagree": 0}, "on_each_pair's_order": {"agree": 5, "disagree": 0, "too_close_to_tell": 1}, "mean_difference": -0.0025, "mean_absolute_difference_as_percent_of_the_mean_size": 7.7, "mean_absolute_difference_in_changes_between_members_as_percent_of_their_mean_size": 30.5}, "r²SCAN-D4 against ωB97M-V": {"on_each_member's_sign": {"agree": 4, "disagree": 0}, "on_each_pair's_order": {"agree": 5, "disagree": 0, "too_close_to_tell": 1}, "mean_difference": 0.0475, "mean_absolute_difference_as_percent_of_the_mean_size": 9.5, "mean_absolute_difference_in_changes_between_members_as_percent_of_their_mean_size": 39.0}, "B2GP-PLYP-D3(BJ) against ωB97M-V": {"on_each_member's_sign": {"agree": 4, "disagree": 0}, "on_each_pair's_order": {"agree": 6, "disagree": 0}, "mean_difference": 0.0075, "mean_absolute_difference_as_percent_of_the_mean_size": 8.6, "mean_absolute_difference_in_changes_between_members_as_percent_of_their_mean_size": 33.3}, "CCSD(T) against ωB97M-V": {"on_each_member's_sign": {"agree": 4, "disagree": 0}, "on_each_pair's_order": {"agree": 6, "disagree": 0}, "mean_difference": 0.145, "mean_absolute_difference_as_percent_of_the_mean_size": 26.2, "mean_absolute_difference_in_changes_between_members_as_percent_of_their_mean_size": 18.4}}}, {"quantity": "the peak of the total cross section for ionisation by electrons, in Å²", "methods_and_checks": ["The binary-encounter-Bethe (BEB) model, on PySCF's Hartree–Fock orbitals with its threshold moved to DFT's ionisation energy, or on G₀W₀'s levels from ωB97X-D3(BJ). Both have core potentials beyond Ne. On 1 measured peak cross section of a transition metal's compound, BEB on Hartree–Fock's levels is off by 0.30 Å² (2.0%), but that is too few to judge."], "members": [{"member": "HfCpH2 (X = Cp)", "BEB on Hartree–Fock's levels": 16.3, "BEB on G₀W₀'s levels": 18.1}, {"member": "HfH3 (X = H)", "BEB on Hartree–Fock's levels": 6.69, "BEB on G₀W₀'s levels": 7.15}, {"member": "HfH2F (X = F)", "note": "HfH2F keeps 1 imaginary mode, of up to 115i cm⁻¹, which pushing the atoms that way didn't remove.", "BEB on Hartree–Fock's levels": 6.35, "BEB on G₀W₀'s levels": 7.06}, {"member": "HfH2Cl (X = Cl)", "BEB on Hartree–Fock's levels": 8.77, "BEB on G₀W₀'s levels": 9.57}], "agreement": {"BEB on G₀W₀'s levels against BEB on Hartree–Fock's levels": {"on_each_member's_sign": {"agree": 4, "disagree": 0}, "on_each_pair's_order": {"agree": 6, "disagree": 0}, "mean_difference": 0.943, "mean_absolute_difference_as_percent_of_the_mean_size": 9.9, "mean_absolute_difference_in_changes_between_members_as_percent_of_their_mean_size": 12.9}}}, {"quantity": "the mean static electronic polarisability, in Å³", "methods_and_checks": ["ωB97M-V without its VV10 term, in PySCF, with all electrons in x2c-TZVPPall and diffuse functions. The polarisability is the electronic part alone, from the dipole in small static fields. The check that follows covers only the members that are marked as within it. On 16 measured polarisabilities (of hydrides, halides, three metallocenes and OsO4), ωB97M-V is off by a mean of 0.31 Å³ (3.6%), which passes the limit of 6% that was set beforehand, as do its trends."], "members": [{"member": "HfCpH2 (X = Cp)", "ωB97M-V": 15.3}, {"member": "HfH3 (X = H)", "ωB97M-V": 8.48}, {"member": "HfH2F (X = F)", "note": "HfH2F keeps 1 imaginary mode, of up to 115i cm⁻¹, which pushing the atoms that way didn't remove.", "ωB97M-V": 7.98}, {"member": "HfH2Cl (X = Cl)", "ωB97M-V": 9.85}]}]}